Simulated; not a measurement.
{"formula": "TiRhIrGa", "space_group": "F-43m", "property": "Mössbauer parameters", "of": {"nucleus": "193Ir"}, "method": {"name": "r²SCAN", "program": "dft", "known_error": "In our tests its isomer shifts missed 7 measured ones by 0.12 mm/s on average, of a range of 2.5, but none was in an alloy."}, "notes": ["The parameters are for atoms at rest. They are calculated with harder PAW data than usual. Velocities are for the γ ray of 73 keV.", "The hyperfine field rests on the calculated magnetic order, leaves out its orbital and dipolar parts, which can be as large, and isn't given as a value. It has hardly been tested at this nucleus, and may be several times off.", "The isomer shift is against Ir metal, from the density at the nucleus by a straight line that is fitted to the measured shifts of 7 sites. So few sites make the known error itself unsure, and five of them are complex ions, which we calculated in salts of our own choice.", "The line was fitted to shifts from −2.26 to +0.26 mm/s, so one outside that range may be further off.", "The values leave out spin–orbit coupling.", "The remaining notes are on the crystal's structure and ground state.", "The magnetic orders were compared without spin–orbit coupling, which is strong on Rh, and can change which is lowest.", "r²SCAN can give a metal moments that are too large, or that the real one lacks, and can choose the wrong order."], "values": {"sites": {"Ir": {"isomer_shift_mm_per_s": 0.29, "quadrupole_splitting_mm_per_s": 0, "contact_hyperfine_field_T": null}}}, "structure": {"cell": {"a": 6.109}, "sites": [["Ti", "4a", 0, 0, 0], ["Rh", "4c", 0.25, 0.25, 0.25], ["Ir", "4d", 0.75, 0.75, 0.75], ["Ga", "4b", 0.5, 0.5, 0.5]], "relaxed_in": "r²SCAN", "starting_structure": "a calculated one from the Alexandria database"}, "ground_state": {"method": "r²SCAN", "program": "dft", "energy_above_hull_meV_per_atom": 57, "magnetic_order": "ferromagnetic"}, "notes_on_the_results": {"notes": ["At Ir the calculation gives a contact hyperfine field of +159.5 T, counted as positive along the crystal's net spin moment.", "By Löwdin's projections, Ir's d orbitals hold 8.06 electrons. These counts move charge from anions to cations, so they compare only between sites with like neighbours, and to about 0.03 electron.", "The remaining notes are on the crystal's structure and ground state.", "The crystal lies 57 meV per atom above another structure of this formula, one from OQMD in space group I-4m2."]}, "run_times": {"this_property": ["r²SCAN single point with electric field gradients (4 atoms, 26×26×26 k-mesh, spin-polarised, 800 eV cutoff): 99 s on 16 vCPUs (AMD EPYC).", "r²SCAN single point with electric field gradients (4 atoms, 19×19×19 k-mesh, spin-polarised, 800 eV cutoff): 2.5 min on 4 vCPUs (AMD EPYC).", "r²SCAN single point (4 atoms, 16×16×16 k-mesh, spin-polarised): 34 s on 4 vCPUs (AMD EPYC).", "Together these used 39 vCPU-minutes."]}}